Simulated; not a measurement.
{"formula": "TiRhPd", "space_group": "P6_3/mmc", "property": "optical response and colour of a metal", "method": {"name": "r²SCAN", "program": "dft", "known_error": "In our tests on 21 metals, its reflectance near 633 nm missed the measured one by 4 percentage points in the median, but by 19 to 28 in copper, TiN and AuAl₂, and in an earlier test by 38 in VN."}, "notes": ["The spectrum is that of independent particles, without local fields or spin–orbit coupling. The free electrons' damping isn't calculated, but taken as 0.1 eV. The transitions between bands are smeared by 0.1 eV, and their lifetimes, which would smooth peaks and dips, are left out.", "A reflectance is a flat surface's at normal incidence, and the colour is that of its mirror reflection in daylight. They and ε are means over polarisations. The film is free-standing and has that mean ε, and the sunlight is AM1.5G. The sphere is far smaller than the wavelength, and a value for a range is a mean over photon energy. The dip is the lowest clear local minimum from 390 to 750 nm, and its place is only rough.", "The lowest plasmon is taken as the first energy at which ε₁ rises through zero with an ε₂ under 2, or under 5 if that zero is sharp. The strongest peak of energy loss can lie far higher. Over 8 eV ε₁ often grazes zero, so the plasmon can be many eV wide, and another zero could have counted. Its energy hasn't been tested against measurement."], "structure": {"cell": {"a": 4.359, "c": 5.356}, "sites": [["Ti", "2c", "1/3", "2/3", 0.25], ["Rh", "2d", "1/3", "2/3", 0.75], ["Pd", "2a", 0, 0, 0]], "relaxed_in": "r²SCAN", "starting_structure": "a calculated one from the Alexandria database"}, "values": {"unscreened_plasma_energy_of_free_electrons_eV": 3.98, "least_unscreened_plasma_energy_over_polarisations_eV": 3.93, "polarisation_of_plasmon_and_onset": "none, as they are those of the mean ε", "lowest_plasmon_eV": 9.83, "interband_onset_eV": null, "reflectance_percent": {"450 nm": 58, "550 nm": 63, "633 nm": 60, "650 nm": 59}, "permittivity_at_633_nm": {"ε1": 18, "ε2": 40}, "dip_in_reflectance": {"wavelength_nm": 440, "reflectance_percent": 58}, "interband_ε2": {"0.5 eV": 28, "0.75 eV": 20, "1 eV": 23, "1.25 eV": 25, "1.5 eV": 29, "2 eV": 42, "3 eV": 26, "5 eV": 8.2}, "colour_CIELAB": {"L*": 83, "a*": -2, "b*": 3, "C*": 3}, "sunlight_absorbed_by_an_opaque_piece_percent": 41, "daylight_through_a_10_nm_film_percent": 10, "width_of_hyperbolic_range_eV": 0.0, "absorption_of_a_small_sphere_in_water_um2_per_um3": {"400 to 700 nm": 7.9, "700 to 1350 nm": 3.1}, "mean_interband_ε2_from_800_to_2500_nm": 24}, "ground_state": {"method": "r²SCAN", "program": "dft", "energy_above_hull_meV_per_atom": 79, "magnetic_order": "none"}, "notes_on_the_results": {"notes": ["The free electrons' plasma energy is 3.98 eV (4.0 across c and 3.9 along c). The mean ε₁ first rises through zero at 0.74 eV, but with an ε₂ of 24 that is too damped to count as a plasmon. The lowest zero that is sharp, or has little loss, is the plasmon at 9.83 eV.", "Up to 8 eV, the mean ε₂ of the transitions between bands has a local peak of 43 at 2.1 eV. It is already over 1 at 0.3 eV, the lowest energy that is looked at, so no onset is given. A clear window, in which it stays under 1 just above the plasmon, is looked for only where the plasmon lies under 5 eV.", "The absorption of a small sphere of it in water has no strong, clear peak between 0.5 and 5 eV, but rises to 53 μm² per μm³ by 5 eV. The sphere's plasmon needs ε₁ near −3.5 and a small ε₂.", "From 2.32 eV to 3.26 eV, ε₁ is negative for one polarisation and positive for another, and that is the widest of several such stretches. But to count as hyperbolic it has to be larger in size than ε₂ in both, and no such range is 0.05 eV wide. Within that stretch it comes nearest at 2.88 eV, where ε is 5.6 + 25i across c and −11 + 27i along c."]}, "run_times": {"this_property": ["r²SCAN single point with independent-particle optics (6 atoms, 800 k-points, 106 bands, k·p interpolation between the k-points): 62 s on 4 vCPUs (AMD EPYC)."]}}